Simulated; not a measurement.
{"formula": "C6H10CuN2O6S", "space_group": "P-1", "property": "orbital make-up of the electronic states", "method": {"name": "r²SCAN+rVV10, with Löwdin's projections of the states", "program": "our DFT code", "known_error": "In our tests on 61 crystals, our DFT code and VASP agreed within 0.05 eV on a centre and 1 point on a share nine times in ten, but another choice of orbitals often changes a share by 10 to 60% of itself, and typically moves a centre by 0.1 eV, or by 0.3 for an early metal's d and 0.7 for a metal's p."}, "notes": ["Our DFT code projects the states on free atoms' orbitals, made orthogonal by Löwdin's method, and our own script averages over energy, so counts and shares are approximate.", "A shell's centre is the mean energy of the middle 80% of its filled states, over all its element's atoms, and its marks are the means around their 10% and 90% points. Its count includes its share of the bonds, so a formally empty shell has one too.", "Energies are from the valence-band top, and states are counted down to −12 eV. A shell may have gaps between its marks, so its centre is a mean and needn't be a level. Weight in a distant band can pull a mark far out, and the centre too.", "The shares of the highest filled and the lowest empty state are means over any states that are degenerate with them. Those within 0.3 eV can differ, since a flatter band nearby can outweigh that state.", "The rest of the states lies in shells that aren't named, such as most elements' outer s, or in no orbital, as between the atoms. Most metals' empty p shells aren't projected on, so their neighbours' counts and shares take in part of that weight.", "The remaining notes are on the crystal's structure and ground state.", "r²SCAN binds monovalent Cu in oxides too weakly against divalent Cu and the metal, by about 0.1 eV for each Cu atom in our test against measurement. So it makes Cu₂O unstable against CuO and Cu, though the real one is stable.", "Without a U, the gap in r²SCAN+rVV10 of a compound with moments on an open d shell can be several times too narrow.", "r²SCAN+rVV10 can choose the wrong magnetic order, or give one to a crystal that really has none."], "caution": "Some of these results are doubtful; see the notes after them.", "values": {"filled_shells": {"N 2p": {"electrons_per_atom": 3.9, "centre_eV": -5.73, "lower_mark_eV": -10.0, "upper_mark_eV": -1.0}, "H 1s": {"electrons_per_atom": 0.7, "centre_eV": -6.59, "lower_mark_eV": -10.5, "upper_mark_eV": -1.9}, "Cu 3d": {"electrons_per_atom": 9.3, "centre_eV": -2.13, "lower_mark_eV": -4.6, "upper_mark_eV": -0.6}, "C 2p": {"electrons_per_atom": 2.3, "centre_eV": -6.14, "lower_mark_eV": -9.7, "upper_mark_eV": -3.7}, "O 2p": {"electrons_per_atom": 4.7, "centre_eV": -4.12, "lower_mark_eV": -8.1, "upper_mark_eV": -1.3}, "S 3p": {"electrons_per_atom": 3.9, "centre_eV": -2.98, "lower_mark_eV": -7.0, "upper_mark_eV": -0.6}}, "shares_within_0.3_eV_of_the_valence_band_top_percent": {"Cu 3d": 65, "O 2p": 29, "H 1s": 1, "N 2p": 1, "C 2p": 1, "the rest": 4}, "shares_within_0.3_eV_of_the_conduction_band_bottom_percent": {"Cu 3d": 61, "O 2p": 30, "H 1s": 5, "C 2p": 1, "the rest": 4}, "shares_of_the_highest_filled_state_percent": {"Cu 3d": 64, "O 2p": 30, "N 2p": 1, "C 2p": 1, "H 1s": 1, "the rest": 4}, "shares_of_the_lowest_empty_state_percent": {"Cu 3d": 63, "O 2p": 28, "H 1s": 4, "C 2p": 1, "the rest": 4}}, "structure": {"cell": {"a": 6.384, "b": 7.17, "c": 12.41, "alpha": 82.41, "beta": 79.81, "gamma": 66.75}, "sites": [["N", "2i", 0.0509, 0.2713, 0.0431], ["N", "2i", 0.2038, 0.6445, 0.0851], ["H", "2i", 0.0736, 1.0157, 0.7469], ["H", "2i", 0.0842, 0.6179, 0.1458], ["H", "2i", 0.1752, 0.2989, -0.0152], ["H", "2i", 0.1865, 0.2195, 0.1912], ["H", "2i", 0.191, 0.7489, 0.7348], ["H", "2i", 0.2446, -0.0029, 0.1237], ["H", "2i", 0.2615, 0.8739, 0.4583], ["H", "2i", 0.3536, 0.6466, 0.1038], ["H", "2i", 0.4812, 0.3676, 0.7162], ["H", "2i", 0.5308, 0.1171, 0.3819], ["Cu", "2i", 0.0627, 0.4461, 0.5952], ["C", "2i", 0.115, 0.1469, 0.1437], ["C", "2i", 0.1056, 0.8682, 0.7917], ["C", "2i", 0.1383, 0.7235, 0.9892], ["C", "2i", 0.1832, 0.7597, 0.4696], ["C", "2i", 0.3486, 0.3502, 0.783], ["C", "2i", 0.3695, 0.2351, 0.4164], ["O", "2i", 0.0892, 0.7489, 0.391], ["O", "2i", 0.1612, 0.3647, 0.7558], ["O", "2i", 0.1994, 0.6543, 0.5594], ["O", "2i", 0.236, 0.3445, 0.3496], ["O", "2i", 0.3391, 0.2424, 0.519], ["O", "2i", 0.3958, 0.3189, 0.8792], ["S", "2i", 0.2949, 0.8353, 0.893]], "relaxed_in": "r²SCAN+rVV10", "starting_structure": "a measured one from the Crystallography Open Database"}, "ground_state": {"method": "r²SCAN+rVV10", "program": "our DFT code", "energy_above_hull_meV_per_atom": 202, "magnetic_order": "antiferromagnetic"}, "notes_on_the_results": {"notes": ["What a shell has below the lowest energy that is counted, as in the 2s bands of N, O and F, is left out, so its count can be short. That limit may run through a band here, so the marks and centres of N 2p and H 1s may depend on it.", "The remaining notes are on the crystal's structure and ground state.", "Its volume ends 7% smaller than in the measured structure from which it began. The calculation leaves out thermal and zero-point expansion."]}, "run_times": {"this_property": ["Our DFT code, r²SCAN+rVV10 single point with density of states (52 atoms, 60 k-points, 450-point k-mesh for the density of states, spin-polarised): 13 min on 16 vCPUs (AMD EPYC)."]}}